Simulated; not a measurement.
{"formula": "Bi7O5F11", "space_group": "C2", "property": "the gap's shift by zero-point motion and by warming, and its slope", "method": {"name": "the gap with temperature, starting from the crystal as relaxed in r²SCAN", "program": "VASP 6.6.1; our DFT code; the learned potential PET-OMAD; the learned potential PET-MAD", "settings": {"functional": "r2SCAN"}, "run_in": "r²SCAN", "by_quantity": ["band gap: r²SCAN's gap plus its shift to 300 K, by r²SCAN's harmonic phonons, and in part a learned potential's expansion of a structure that it relaxed and DFT didn't", "slope of the gap with temperature, zero-point shift of the gap: r²SCAN's harmonic phonons, and in part a learned potential's expansion of a structure that it relaxed and DFT didn't"], "in_general": "Second-order perturbation theory (Allen, Heine and Cardona, non-adiabatic) shifts the ground state's band edges by PBEsol's or r²SCAN's harmonic phonons, corrected for long polar waves. Thermal expansion comes from a learned potential, which relaxes the crystal itself, and its effect from the ground state's method. Anharmonicity, spin–orbit coupling and excitons are omitted. PBE's zero-point shifts mostly lie within 25% of measured ones (Miglio and others, 2020), and slopes are usually too gentle. A run that names no functional takes r²SCAN where the tool allows that for the crystal, and otherwise PBEsol. In our tests on 15 crystals, r²SCAN's zero-point shifts were 40% over measured ones at the median. PBEsol's shifts are ABINIT's or Quantum ESPRESSO 7.5's, with our own pseudopotentials. r²SCAN's are VASP's, from displaced supercells. Our scripts join the sums and work out α, the expansion, supercells' force constants and, outside ABINIT, the longest waves."}, "caution": "Some of these results are doubtful; see the notes after them.", "values": {"zero-point_shift_of_the_gap_with_r²SCAN's_phonons_in_meV": -664, "shift_of_the_gap_at_300_K_from_the_static_crystal's_with_r²SCAN's_phonons_in_meV": -897, "change_of_the_gap_with_temperature_near_300_K_with_r²SCAN's_phonons_in_meV/K": -1.207, "change_of_the_gap_with_temperature_near_300_K_at_a_fixed_lattice_with_r²SCAN's_phonons_in_meV/K": -1.22, "zero-point_shift_of_the_gap_at_a_fixed_lattice_with_r²SCAN's_phonons_in_meV": -667, "shift_of_the_gap_at_300_K_at_a_fixed_lattice_with_r²SCAN's_phonons_in_meV": -903, "band_gap_at_300_K_with_r²SCAN's_phonons_in_eV": 3.64, "Fröhlich_coupling_α_of_the_more_strongly_coupled_carrier_with_r²SCAN's_phonons": 12.5}, "structure": {"cell": {"a": 13.547, "b": 5.536, "c": 9.178, "beta": 95.73}, "sites": [["Bi", "2a", 0, 0, 0], ["Bi", "4c", 0.0693, 0.6078, 0.7119], ["Bi", "4c", 0.1251, 0.0232, 0.4206], ["Bi", "4c", 0.193, 0.5953, 0.1392], ["O", "2b", 0, 0.8096, 0.5], ["O", "4c", 0.0573, 0.8233, 0.2257], ["O", "4c", 0.107, 0.7295, 0.9499], ["F", "2b", 0, 0.3037, 0.5], ["F", "4c", 0.0578, 0.3321, 0.2169], ["F", "4c", 0.1418, 0.972, 0.6918], ["F", "4c", 0.179, 0.2434, 0.981], ["F", "4c", 0.1894, 0.6587, 0.4643], ["F", "4c", 0.2439, 0.9671, 0.2419]], "relaxed_in": "r²SCAN", "starting_structure": "a measured one from the Crystallography Open Database"}, "notes_on_the_results": {"notes": ["The gap with temperature, by the non-adiabatic theory of Allen, Heine and Cardona in VASP, with r²SCAN's electrons and harmonic phonons in the ground state's own cell. Relaxed again in this calculation, the atoms move by up to 0.02 Å. Between the ground state's band edges this calculation has a gap of 4.49 eV.", "At a fixed lattice, zero-point motion moves the valence edge (at a point near k = (0, 0.35, 0.5)) by +436 meV and the conduction edge (at the zone-boundary point k = (1, 0, 0)) by −230, and so the gap by −667. At 300 K these are +582, −321 and −903 meV.", "For comparison, the long-range field of polar phonons alone would bind a hole by 603 meV (α = 13, with ⟨√m⟩² = 11 electron masses), and an electron by 189 meV (α = 3.9, with ⟨√m⟩² = 1.1 electron masses). That is Fröhlich's αħω, with ε∞ = 3.9, ε₀ = 30.4 and a mean polar phonon of 48 meV. The Born charges and ε∞ are by perturbation theory in our DFT code, with r²SCAN.", "The phonons' mean energy is 28 meV. The atoms' root mean square displacements along one axis at 0 and 300 K are, in pm: O 5.8 and 11.2; F 7.3 and 15.7; Bi 3.3 and 10.1.", "The thermal expansion is by the quasi-harmonic approximation to first order, in the learned potential PET-OMAD, on a structure that the potential relaxed and DFT didn't. Put on the ground state's own cell, it changes the volume by +0.66% at 0 K and +1.75% at 300 K, by which temperature it has changed a by +0.44%, b by +0.61% and c by +0.67%. In r²SCAN that moves the gap by +3 and +6 meV, with a slope of +0.013 meV/K near 300 K. A second learned potential, PET-MAD, gives its own expansion, likewise of a structure that it relaxed, by which the gap in r²SCAN moves by +3 and +9 meV, with a slope of +0.021 meV/K. Such potentials' expansions are typically 10 to 20% off measurement, and they often err on which axis expands more.", "In all, the gap lies −664 meV from the static crystal's at 0 K, and −897 meV at 300 K. Near 300 K it changes by −1.207 meV/K: −1.220 by vibrations and +0.013 by expansion. With r²SCAN's static gap of 4.53 eV, that leaves 3.64 eV at 300 K.", "The phonons were calculated in one supercell, of 92 atoms and with one wave vector for its electrons, and interpolated to a mesh of 14×14×8, with a correction for longer polar waves. Halving that mesh moves the shifts at 0 and 300 K by 16 and 13 meV, and the slope by 0.01 meV/K. Another valley lies close to the valence edge, and may shift differently. A hole couples so strongly that it may well trap itself, which this theory leaves out. The sum's broadening, of 20 meV, makes the polar phonons' part of the slope a tenth or two too steep. The interpolation has the atoms' dipoles but not their quadrupoles, which overstates the piezoelectric coupling to sound, and can steepen the gap's fall by a few hundredths of a meV/K. The valence edge's shift was taken 0.07 Å⁻¹ from it, at the nearest point that the sums' meshes hold, which makes it less sure. The conduction edge's shift was taken 0.07 Å⁻¹ from it, at the nearest point that the sums' meshes hold, which makes it less sure. Spin–orbit coupling is left out, which with Bi can change an edge and its shift."], "on_the_method": {"caveats": ["Another valley lies close to the valence edge, and may shift differently. A hole couples so strongly that it may well trap itself, which this theory leaves out.", "A second learned potential, PET-MAD, gives its own expansion, likewise of a structure that it relaxed, by which the gap in r²SCAN moves by +3 and +9 meV, with a slope of +0.021 meV/K. Such potentials' expansions are typically 10 to 20% off measurement, and they often err on which axis expands more."]}}, "run_times": {"this_calculation": ["Our DFT code, r²SCAN single point (23 atoms, 30 k-points): 13 s on 4 vCPUs (AMD EPYC).", "Our DFT code, r²SCAN single point, 7 runs (23 atoms, 108 k-points): 10 to 16 s each on 16 vCPUs, summing to 89 s.", "Our DFT code, r²SCAN DFPT permittivity and Born charges with their ground state (23 atoms, 30 k-points, further k-points of its own for the field's response): 25 s on 16 vCPUs (AMD EPYC).", "The learned potential PET-OMAD, relaxation, and quasi-harmonic phonons in supercells (23-atom unit cell): 2.6 min on 16 vCPUs (AMD EPYC).", "Our DFT code, r²SCAN single point with band energies, 9 runs (23 atoms, 30 k-points): from 9 s (bands at 22 k-points) to 18 s (bands at 43 k-points) on 16 vCPUs, summing to 1.9 min.", "Our DFT code, r²SCAN single point with band energies, 4 runs (23 atoms, 30 k-points): from 13 s (bands at 1 k-point) to 20 s (bands at 16 k-points) on 4 vCPUs (AMD EPYC), summing to 66 s.", "The learned potential PET-MAD, relaxation, and quasi-harmonic phonons in supercells (23-atom unit cell): 4.4 min on 16 vCPUs (AMD EPYC)."]}}